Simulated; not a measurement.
{"formula": "NaHF2", "space_group": "R-3m", "property": "elastic stiffness", "method": {"name": "r²SCAN, from the stresses under strains of about 1% with the atoms relaxed, at 0 K", "program": "dft", "known_error": "In our tests of r²SCAN on semiconductors and insulators without moments, the bulk modulus was typically 6% from the measured one (167 crystals), and the shear modulus 4%, mostly too high (57)."}, "notes": ["The constants are the independent ones, in Voigt's notation, with x along a and y in the plane of a and b.", "The first three moduli are a polycrystal's, as Hill's means of Reuss's and Voigt's bounds, and they give the sound speeds and the Debye temperature. The hydrostatic bulk modulus is a single crystal's, in the limit of zero pressure. The minimum conductivity is Cahill's estimate of what vibrations alone would carry in the same solid fully disordered, at high temperature, and isn't the crystal's.", "An elastically stable crystal can still have unstable vibrations.", "The remaining notes are on the crystal's structure and ground state.", "The gap of a halide in r²SCAN is typically 25 to 35% too narrow, by our tests."], "caution": "Some of these results are doubtful; see the notes after them.", "structure": {"cell": {"a": 3.427, "c": 13.712}, "sites": [["Na", "3a", 0, 0, 0], ["H", "3b", 0, 0, 0.5], ["F", "6c", 0, 0, 0.4172]], "relaxed_in": "r²SCAN", "starting_structure": "a measured one, of the deuterated compound, from the Crystallography Open Database"}, "values": {"bulk_modulus_GPa": 38.1, "shear_modulus_GPa": 10.2, "young_modulus_GPa": 28.1, "poisson_ratio": 0.38, "elastically_stable": true, "elastic_constants_GPa": {"C11": 48.4, "C12": 20.9, "C13": 31.8, "C33": 109, "C44": 4.5, "C14": -1.3}, "density_g_per_cm3": 2.21, "hydrostatic_bulk_modulus_GPa": 34.6, "bulk_modulus_bounds_GPa": [34.6, 41.6], "shear_modulus_bounds_GPa": [7.7, 12.6], "universal_anisotropy_index": 3.4, "bulk_over_shear_modulus": 3.74, "young_moduli_along_x_y_z_GPa": [35.0, 35.0, 79.6], "linear_compressibilities_along_x_y_z_per_TPa": [14.0, 14.0, 1.03], "longitudinal_sound_speed_km_per_s": 4.83, "transverse_sound_speed_km_per_s": 2.14, "mean_sound_speed_km_per_s": 2.42, "debye_temperature_K": 318, "minimum_lattice_thermal_conductivity_W_per_m_K": 0.99}, "measured": ["Measured: density 2.14 g/cm³."], "ground_state": {"method": "r²SCAN", "program": "dft", "energy_above_hull_meV_per_atom": 0, "magnetic_order": "none"}, "notes_on_the_results": {"notes": ["The crystal is so anisotropic that its polycrystal's shear modulus, and what follows from that, is only a rough guide."]}, "run_times": {"this_property": ["r²SCAN relaxation in a fixed cell for the elastic constants, 5 runs (4 atoms, 500 k-points): from 7 s (1 step) to 13 s (4 steps) on 4 vCPUs (AMD EPYC), summing to 52 s."]}}